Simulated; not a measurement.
{"formula": "Sn", "space_group": "P6/mmm", "property": "plasma frequency and Fermi velocity", "method": {"name": "r²SCAN", "program": "The DFT code and BoltzTraP2 26.3.1", "known_error": "In our tests on 28 metals, its plasma frequencies missed the measured ones by 13% in the median and were mostly too high, most of all in the magnets Fe and FeSn, at 1.7 and 2.6 times the measured."}, "notes": ["BoltzTraP2 interpolated the bands from 528 irreducible k-points. The sums over the Fermi surface are at 300 K, without spin–orbit coupling. The plasma frequency is Drude's, unscreened. All electrons are taken to have one mean free path λ, which isn't calculated. Correlations that make electrons heavier are left out.", "The remaining notes are on the crystal's structure and ground state.", "r²SCAN puts grey tin, the reference for Sn, about 0.1 eV per atom too far below white tin, the metal (against the real difference in Mehl et al., arXiv:2010.07168). So a metal's formation energy can be about 0.1 eV too high for each Sn atom, as our fit to measured intermetallics also finds, with a wide scatter. That changes its energy above the hull only where elemental Sn is a competing phase."], "caution": "The crystal's structure or ground state is in some doubt; see the notes after the results.", "values": {"plasma_frequency_eV": 10.31, "rms_fermi_velocity_1e5_m_per_s": 15.5, "resistivity_times_mean_free_path_1e-16_ohm_m2": 7.33, "lowest_plasma_frequency_eV": 10.06, "highest_plasma_frequency_eV": 10.44, "resistivity_times_mean_free_path_along_best_axis_1e-16_ohm_m2": 7.24, "resistivity_times_mean_free_path_along_worst_axis_1e-16_ohm_m2": 7.52}, "structure": {"cell": {"a": 3.241, "c": 3.025}, "sites": [["Sn", "1a", 0, 0, 0]], "relaxed_in": "r²SCAN", "starting_structure": "a calculated one from the Open Quantum Materials Database"}, "ground_state": {"method": "r²SCAN", "program": "dft", "energy_above_hull_meV_per_atom": 136, "magnetic_order": "none"}, "notes_on_the_results": {"notes": ["The plasma frequency is 10.44 eV in the ab plane and 10.06 along c, with a root mean square of 10.31. On their own k-mesh, these sums have 0.47 states per eV and atom at the Fermi level.", "The resistivity times λ is 7.24 × 10⁻¹⁶ Ω m² in the ab plane and 7.52 along c, with a harmonic mean of 7.33.", "The remaining notes are on the crystal's structure and ground state.", "The crystal's relaxation began in space group Cmce with 4 atoms in the primitive cell, and ended within 0.03 Å of the higher symmetry of space group P6/mmm.", "Another structure of this formula, a measured one (COD 9008568) in space group Fd-3m, lies 135 meV per atom below the crystal."]}, "run_times": {"this_property": ["r²SCAN single point with band energies, 3 runs (1 atom, 1,872 k-points): from 6 s (bands at 192 k-points) to 7 s (bands at 320 k-points) on 4 vCPUs (Intel Xeon), summing to 20 s.", "BoltzTraP2, band interpolation and Boltzmann transport, 2 runs (1 atom, 3 bands): 5 s (192 irreducible k-points) and 6 s (528 irreducible k-points) on 4 vCPUs (AMD EPYC).", "Together these used 2.1 vCPU-minutes."]}}